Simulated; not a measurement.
{"formula": "HfFeRhAl", "space_group": "F-43m", "property": "band gap", "method": {"name": "HSE06, without phonons or spin–orbit coupling, but for the values that name the coupling", "program": "dft", "known_error": "In our tests on 44 magnetic insulators of 3d metals, HSE06 missed the measured gap, mostly an edge of absorption, by 0.7 eV on average, and was usually too wide."}, "notes": ["Whether the gap is direct is judged in the zone of the magnetic cell, which is twice as large as the crystal's primitive cell and folds its bands.", "HSE06 can open a false gap in a magnetic chalcogenide, pnictide or intermetallic compound of V, Cr, Fe, Co or Ni that is really a metal, or make a real gap far too wide: in one of our tests three times the measured one.", "That is with the moments along c, and is only an estimate, since a magnet's band edges may be other states in the two methods.", "The remaining notes are on the crystal's structure and ground state.", "r²SCAN puts the magnetic metals Cr, Fe and Co too low in energy beside many of their compounds, so one that has been made can seem unstable, most of all where that element is among its competing phases.", "r²SCAN can choose the wrong magnetic order, or give one to a crystal that really has none."], "caution": "The crystal's structure or ground state is in some doubt; see the notes after the results.", "structure": {"cell": {"a": 6.133}, "sites": [["Hf", "4a", 0, 0, 0], ["Fe", "4c", 0.25, 0.25, 0.25], ["Rh", "4d", 0.75, 0.75, 0.75], ["Al", "4b", 0.5, 0.5, 0.5]], "relaxed_in": "r²SCAN", "starting_structure": "a calculated one from the Open Quantum Materials Database"}, "values": {"band_gap_eV": 0.68, "gap_type": "indirect", "least_direct_gap_eV": 0.88, "band_gap_with_spin_orbit_eV": 0.65, "sizes_of_the_largest_moments_within_atomic_spheres_μB": {"Fe": 1.0}}, "ground_state": {"method": "r²SCAN", "program": "dft", "energy_above_hull_meV_per_atom": 60, "band_gap_eV": 0.28, "band_gap_with_spin_orbit_eV": 0.24, "magnetic_order": "antiferromagnetic"}, "notes_on_the_results": {"notes": ["The gap with spin–orbit coupling is HSE06's, less the 0.03 eV that the coupling takes from the gap in r²SCAN on this structure.", "The coupling changes the ground state's gap, and its direct gaps on average, by so little that the bands are taken not to be inverted by it.", "The remaining notes are on the crystal's structure and ground state.", "Calculated moments can open a gap as narrow as this crystal's in one that is really a metal, as r²SCAN's do in TaSe₂, though a real gap may also be wider."]}, "run_times": {"this_property": ["HSE06 single point with band energies, 2 runs (8 atoms, 64 k-points, spin-polarised): 35 s (bands at 2 k-points) and 40 s (bands at 3 k-points) on 16 vCPUs (AMD EPYC).", "HSE06 single point (8 atoms, 64 k-points, spin-polarised): 67 s on 16 vCPUs (AMD EPYC).", "Together these used 38 vCPU-minutes."]}}